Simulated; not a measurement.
{"formula": "Mn3B4", "space_group": "Immm", "property": "relaxed structure and ground state", "method": {"name": "r²SCAN0", "program": "dft", "in_general": "The crystal is relaxed with density functional theory in a plane-wave PAW code, using r²SCAN0, a hybrid of r²SCAN with a quarter of exact exchange, with spin. DFT starts from a learned potential's guess (PET-MAD or PET-OMat) where that lies near the starting structure, and from the starting structure too where the guess goes far. A few collinear magnetic orders are tried wherever a moment survives, and the relaxation keeps the starting symmetry unless such an order lowers it. All this is at 0 K, for perfectly ordered crystals, without zero-point energy, spin–orbit coupling, a Hubbard U or long-range dispersion forces. Here r²SCAN relaxes each crystal first and searches its magnetic orders. r²SCAN0 then relaxes it again on a coarser k-mesh, and its energy is corrected to the usual mesh by the change that r²SCAN shows between the two. In HSE06, where we tested it, that leaves an error of about 2 meV per atom in an insulator, and up to 20 in a metal. Where both functionals give a crystal no moments and a gap of over 0.15 eV, and r²SCAN shows that the coarser mesh displaces its structure, that is corrected in the same way.", "caveats": ["In a magnetic alloy or element, r²SCAN0 has several states of the d orbitals, and one of lower symmetry may lie below this one. In our tests in HSE06 one did in four of eight such metals, by 0.04 to 0.21 eV per atom. Opposed spins can themselves lower the symmetry and reach such a state, so the difference between the two orders may be off by as much."]}, "notes": ["In a magnetic alloy or element, r²SCAN0 has several states of the d orbitals, and one of lower symmetry may lie below this one. In our tests in HSE06 one did in four of eight such metals, by 0.04 to 0.21 eV per atom. Opposed spins can themselves lower the symmetry and reach such a state, so the difference between the two orders may be off by as much.", "r²SCAN0 began from r²SCAN's result, and ran on a coarser k-mesh. Its energy is corrected to the usual mesh by the change that r²SCAN shows between the two, which in a metal leaves it uncertain by 5 to 20 meV per atom."], "caution": "Some of these results are doubtful; see the notes after them.", "values": {"volume_Å3_per_atom": 9.75, "density_g_per_cm3": 5.06, "formation_energy_eV_per_atom": -0.082, "band_gap_eV": 0.0, "magnetic_order": "antiferromagnetic", "net_spin_moment_μB_per_formula_unit": 0.0, "largest_atomic_spin_moment_μB": 3.99}, "structure": {"cell": {"a": 3.032, "b": 3.378, "c": 13.327}, "sites": [["Mn", "2a", 0, 0, 0], ["Mn", "4j", 0.5, 0, 0.1844], ["B", "4i", 0, 0, 0.4339], ["B", "4j", 0.5, 0, 0.3687]], "relaxed_in": "r²SCAN0", "starting_structure": "a measured one from the Crystallography Open Database", "before_relaxation": {"space_group": "Immm", "cell": {"a": 2.96, "b": 3.032, "c": 12.86}, "sites": [["Mn", "2a", 0, 0, 0], ["Mn", "4j", 0.5, 0, 0.186], ["B", "4i", 0, 0, 0.443], ["B", "4j", 0.5, 0, 0.371]]}}, "measured": ["Measured at an unlisted temperature: a = 2.960 Å, b = 3.032 Å and c = 12.860 Å (Acta Chemica Scandinavica, 1950; COD 1511484). The relaxed volume is 18.3% larger. Only the cell is compared, since that entry's coordinates are uncertain."], "notes_on_the_results": {"notes": ["Relaxed Mn₃B₄: space group Immm, 7 atoms in the primitive cell, 9.75 Å³ per atom, 5.06 g/cm³", "Neighbours: Mn1 has 12 B at 2.43 Å and 6 Mn (4 at 2.89 and 2 at 3.03 Å). Mn2 has 7 B (2 at 2.31, 4 at 2.38 and 1 at 2.46 Å) and 8 Mn (4 at 2.87, 2 at 2.89 and 2 at 3.03 Å). B1 has 3 B (2 at 1.75 and 1 at 1.76 Å) and 6 Mn (2 at 2.31 and 4 at 2.43 Å). B2 has 2 B at 1.75 Å (120° apart) and 7 Mn (4 at 2.38, 2 at 2.43 and 1 at 2.46 Å).", "DFT ends in this structure both from the starting structure and from a learned potential's guess. Those two relaxations were in r²SCAN, from whose result r²SCAN0 went on.", "Formation energy: −0.082 eV per atom, from antiferromagnetic δ-Mn (space group Im-3m, not its usual form) and α-rhombohedral B (space group R-3m).", "Magnetism: undecided, since r²SCAN0 can't rank its best parallel and opposed orders. The results here are for the one that is antiferromagnetic, with no net moment. Spins are parallel out to 2.87 Å, and opposed in half of the Mn1–Mn2 pairs at 2.89 Å and in none of the Mn1–Mn1 pairs at 3.03 Å. The spins form (001) layers 1.8 to 2.5 Å apart, three up and three down. The moments within atomic spheres, whose radii are about 0.4 of each atom's shortest bond and so grow with it, are Mn1 ±3.99; Mn2 ±3.85 and ±3.81; B2 ±0.12 μB. r²SCAN searched the magnetic orders from 19 collinear starts, and its best with opposed spins was then relaxed in r²SCAN0, as were parallel spins. In r²SCAN0 it lies 10.5 meV per Mn below them, give or take 47 on these k-meshes, which is too little to rank them. The order that can't be ranked against this one has a net moment. In r²SCAN itself, the best order with opposed spins lies 34 meV per Mn above parallel spins.", "This order shifts atoms by up to 0.02 Å, which is averaged out in the structure above.", "r²SCAN had relaxed the crystal to 8.13 Å³ per atom.", "Band gap (r²SCAN0): none, so it is a metal."]}, "run_times": {"this_calculation": ["r²SCAN single point, 14 runs: from 4 s (7 atoms, 576 k-points, light settings) to 22 s (14 atoms, 98 k-points, spin-polarised) on 4 vCPUs (AMD EPYC), summing to 2.0 min.", "r²SCAN single point, 14 runs (spin-polarised): from 5 s (14 atoms, 288 k-points, light settings) to 24 s (14 atoms, 780 k-points) on 16 vCPUs, summing to 2.2 min.", "r²SCAN relaxation, 6 runs (spin-polarised): from 7 s (7 atoms, 675 k-points, 6 steps) to 18 s (7 atoms, 1,600 k-points, 5 steps) on 16 vCPUs, summing to 70 s.", "r²SCAN relaxation (7 atoms, 243 k-points, spin-polarised, 6 steps): 15 s on 4 vCPUs (AMD EPYC).", "r²SCAN single point (7 atoms, 160 k-points, spin-polarised): 13 s on 4 vCPUs (AMD EPYC).", "r²SCAN0 single point, 6 runs (spin-polarised): from 67 s (7 atoms, 200 k-points) to 7.6 min (14 atoms, 100 k-points) on 16 vCPUs, summing to 24 min.", "r²SCAN0 relaxation, 5 runs (spin-polarised): from 4.6 min (7 atoms, 243 k-points, 4 steps) to 26 min (14 atoms, 100 k-points, 11 steps) on 16 vCPUs, summing to 82 min.", "Together these used 29 vCPU-hours."]}}